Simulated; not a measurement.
{"formula": "EuGd(PO4)2", "space_group": "I-4m2", "property": "magnetic ordering temperature, exchange couplings and magnons", "method": {"name": "r²SCAN+U (U = 5.4 eV on Eu and 6.6 eV on Gd) linear response, with a classical Monte Carlo", "program": "The DFT code and UppASD 6.0.2", "known_error": "Our tests had too few crystals with such spins to give its error."}, "notes": ["These values belong to the calculated collinear order, which may well not be the real one, and another order would have others.", "The spins are turned slightly, with all the electrons free to relax, and the energy is mapped on E = −Σ J e·e over pairs of unit vectors, so a positive J favours parallel spins.", "The response is on a k-mesh of 64 points, with 252 empty bands and a smearing of 0.05 eV.", "The Curie–Weiss temperature is much rougher than an ordering temperature, and can have the wrong sign where couplings compete.", "The model leaves out the spins' dipolar energy, which matters where they order at a few kelvin.", "With a U the couplings and magnons may still be too strong. Classical spins order too low, which can hide that in the temperature.", "The remaining notes are on the crystal's structure and ground state.", "r²SCAN puts Eu's filled 4f levels too high, which narrows the gap of a compound of divalent Eu or closes it, and its volume can be 5% too small. It also binds trivalent Eu too weakly, by about 0.6 eV for each Eu atom beyond its usual error, in our test against measurement.", "Beside the open 4f shell of trivalent Ce, Eu or Yb, the gap in r²SCAN usually opens at the 4f levels, and was 4 to 8 times too narrow in our tests on five oxides.", "r²SCAN can choose the wrong magnetic order, or give one to a crystal that really has none."], "caution": "Some of these results are doubtful; see the notes after them.", "structure": {"cell": {"a": 7.013, "c": 6.115}, "sites": [["Eu", "2a", 0, 0, 0], ["Gd", "2c", 0, 0.5, 0.25], ["P", "2b", 0, 0, 0.5], ["P", "2d", 0, 0.5, 0.75], ["O", "8i", 0.1731, 0, 0.6557], ["O", "8i", 0.3277, 0, 0.0934]], "relaxed_in": "r²SCAN", "starting_structure": "a calculated one, made by putting other elements into a structure from the Materials Project or the Crystallography Open Database and relaxing it with the learned potential PET-OMat"}, "values": {"curie_temperature_K": null}, "ground_state": {"method": "r²SCAN", "program": "dft", "energy_above_hull_meV_per_atom": 3, "magnetic_order": "ferromagnetic", "kind_of_order_is_decided_in_this_method": false}, "notes_on_the_results": {"notes": ["None of the figures below is given as a value, since its Eu has the moment of the trivalent ion, whose real orbital moment cancels its spin, so that the real crystal may lack the model's spins on Eu.", "In this calculation it is an insulator. Its spins are Eu 6.00 and Gd 6.99 μB, with what they induce around them.", "The chief couplings in meV, each with the first atom's number of such neighbours: Eu–Gd +0.08 (2 at 3.83 Å), −0.03 (2 at 3.83 Å); Eu–Eu −0.02 (4 at 7.01 Å); Gd–Gd −0.02 (4 at 7.01 Å).", "All of one atom's couplings add up to: Eu +0.10, Gd +0.06 meV. The model fades them out between 7 and 14 Å, and each sum is of the faded ones, though the chief couplings are given whole. Couplings that aren't listed change these sums markedly. Pairs that the crystal's symmetry relates have different couplings in this order, which no Heisenberg model on a rigid lattice would give. The couplings are therefore averaged, and then add up to: Eu +0.10, Gd +0.06 meV.", "Cooled in UppASD, the model ends in a spiral with a period of about 15 Å, 0.02 meV per spin below this order. That gain is 29.1% of the cooled state's energy. In that state the Eu–Gd pairs at 3.83 Å that are parallel in this order have a mean cosine of +0.50, and the Gd–Gd pairs at 7.01 Å that are parallel in this order have a mean cosine of −0.50. That is for the averaged couplings. With those that were calculated, a small turn lowers this order's energy markedly, so a canted state or another order may lie lower.", "In a classical Monte Carlo (UppASD) the cooled state orders at 0.23 K, against 0.44 K in mean field. That state isn't the collinear order that was calculated. Couplings from small turns may not hold so far from the calculated order, so they suggest only that turning some spins would lower it. The Curie–Weiss temperature is +0.29 K for these classical spins.", "In our tests this response put near neighbours' couplings up to about 4 meV too far in favour of the order that it started from. With couplings as weak as these, that can decide whether the order is stable, and raise its temperature and its magnons' energies and speeds.", "With the same couplings, quantum spins that all had one S would have mean-field and Curie–Weiss temperatures (S + 1)/S times as large as these classical ones. But the model's moments differ in size, and if the real spins do too, no such factor holds.", "The remaining notes are on the crystal's structure and ground state.", "Its Eu has a moment of about 6 μB, which marks it as trivalent, or nearly so. The real trivalent ion has no moment in its ground state, since its orbital moment, which is left out here, cancels its spin. r²SCAN also puts its one empty majority-spin 4f level at or just above the Fermi level, which closes any real gap or makes it far too narrow.", "The magnetic order is undecided, since the lowest states are too close to rank with confidence.", "A distortion to a lower symmetry shifts atoms by up to 0.02 Å, which is averaged out in the structure that is given."]}, "run_times": {"this_property": ["r²SCAN+U single point (24 atoms, 54 k-points, spin-polarised, light settings): 34 s on 4 vCPUs (Intel Xeon).", "r²SCAN+U single point with exchange couplings (24 atoms, 64 k-points, spin-polarised): 8.7 min on 16 vCPUs (Intel Xeon).", "UppASD, classical Heisenberg Monte Carlo temperature scan with the model's ground state (4 spins and 272 couplings per cell, supercells of some thousands of spins): 54 s on 16 vCPUs (AMD EPYC).", "Together these used 2.6 vCPU-hours."]}}